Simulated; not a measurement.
{"formula": "Mg2SiTe4", "space_group": "Pnma", "property": "refractive index and optical absorption", "method": {"name": "r²SCAN+rVV10 by independent particles, moved to HSE06's gap, without excitons, local fields, phonons or spin–orbit coupling", "program": "dft", "known_error": "In our tests on 54 crystals with direct gaps over 1.2 eV, it missed the refractive index measured below the gap by 3% on average, while Abbe numbers were about a quarter too high, and absorption near the edge was often only half the measured."}, "notes": ["If p, d or f levels of Te form a band edge, spin–orbit coupling mixes them, which can brighten a weak or forbidden transition, though not one that parity forbids, and can shrink the spread between polarisations.", "The onsets share the error of HSE06's gap. In our tests on 150 semiconductors to which it gave 1 to 4 eV, HSE06 missed the measured gap by 0.3 eV on average, and was up to about 1 eV too narrow in ionic ones.", "The remaining notes are on the crystal's structure and ground state.", "The gap in r²SCAN+rVV10 is typically 20 to 30% too narrow, by our tests.", "With spin–orbit coupling a gap in r²SCAN+rVV10 is usually too narrow, so it needn't be nearer the real one than the gap without."], "caution": "Some of these results are doubtful; see the notes after them.", "values": {"refractive_index_at_long_wavelengths": 2.75, "electronic_permittivity": 7.54, "refractive_index_at_589_nm": 3.07, "refractive_index_at_589_nm_by_polarisation": {"along a": 3.04, "along b": 2.99, "along c": 3.17}, "birefringence_at_long_wavelengths": 0.147, "birefringence_at_589_nm": 0.182, "abbe_number": null, "onset_of_direct_absorption_at_1_per_μm_eV": 2.35, "onset_above_band_gap_eV": 0.74, "onset_of_direct_absorption_at_10_per_μm_eV": 2.87, "direct_absorption_at_589_nm_per_μm": 0.15, "efficiency_of_an_ideal_solar_cell_0.5_μm_thick_by_direct_absorption_percent": 11.2}, "structure": {"cell": {"a": 14.482, "b": 8.445, "c": 6.802}, "sites": [["Mg", "4a", 0, 0, 0], ["Mg", "4c", 0.2328, 0.25, 0.495], ["Si", "4c", 0.4125, 0.25, 0.9035], ["Te", "4c", 0.072, 0.25, 0.7475], ["Te", "4c", 0.408, 0.25, 0.2701], ["Te", "8d", 0.1688, 0.5165, 0.2456]], "relaxed_in": "r²SCAN+rVV10", "starting_structure": "a guess, made by putting other elements into another crystal's structure, and relaxing or resizing it with learned potentials"}, "ground_state": {"method": "r²SCAN+rVV10", "program": "dft", "energy_above_hull_meV_per_atom": 10, "magnetic_order": "none"}, "notes_on_the_results": {"notes": ["Every transition is moved up by 0.38 eV, which makes the least direct gap 1.61 eV, as in HSE06. That is also its band gap.", "The transition across r²SCAN+rVV10's least direct gap, at Γ, is forbidden or nearly so: its Kane energy 2|p|²/m is under 0.01 eV. The first transition at that point whose mean Kane energy is 1 eV or more lies 0.83 eV higher.", "Direct absorption that is under 1 per μm, but can still matter in a thick piece, begins at the least direct gap of 1.61 eV.", "Some polarisation reaches 1 per μm at 2.28 eV, and at 2.41 eV all of them do, a spread of 0.13 eV. By axis, it is first reached at 2.40 eV along a, 2.28 eV along b and 2.41 eV along c.", "Up to 9 eV, the mean ε₂, smoothed by 0.1 eV, has peaks of 12 at 4.6 eV and 11 at 6.3 eV.", "Light of 589 nm lies above the direct gap, so the index there is the real part of a complex one, which we haven't tested and which can change fast with the wavelength. The mean index rises by 0.3590 from 656 to 486 nm, for an Abbe number of 5.8, which doesn't count, since the crystal absorbs at or near those wavelengths.", "Sunlight (AM1.5G) offers 25.0 mA/cm² above the band gap of 1.61 eV, of which a film 500 nm thick on a mirror, with no reflection at its front, absorbs 9.4. With only the radiative loss of a perfect absorber with that gap, a film's efficiency would be 11.2%.", "Spin–orbit coupling, which is left out, narrows the least direct gap by 0.14 eV, and may move the onsets by as much.", "The remaining notes are on the crystal's structure and ground state.", "The ground state's band edges weren't searched for again with spin–orbit coupling, so its gap with that may be too wide."]}, "run_times": {"this_property": ["HSE06 single point with band energies (28 atoms, 12 k-points, bands at 6 k-points): 36 s on 32 vCPUs (AMD EPYC).", "r²SCAN+rVV10 single point with independent-particle optics (28 atoms, 24 k-points, 12-point k-mesh for the optics, 322 bands, k·p interpolation between the k-points): 58 s on 16 vCPUs (AMD EPYC).", "r²SCAN+rVV10 single point with independent-particle optics (28 atoms, 24 k-points, 1 k-point for the optics, 44 empty bands): 34 s on 16 vCPUs (AMD EPYC).", "Together these used 44 vCPU-minutes."]}}